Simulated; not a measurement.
{"formula": "CsAsH", "space_group": "C2/m", "property": "effective masses", "method": {"name": "r²SCAN+rVV10 without spin–orbit coupling or phonons, as the bare bands' conductivity masses, averaged over each edge's carriers at 300 K", "program": "The DFT code and BoltzTraP2 26.3.1", "known_error": "In our tests against HSE06 with spin–orbit coupling, r²SCAN's mean masses were 8% off for the electrons of 12 semiconductors and 13% off for the holes of nine, which were mostly too light."}, "notes": ["A carrier's mass is the harmonic mean over directions.", "The distance to the next band is the least at one k-point, among the states within 0.1 eV of the edge.", "Coordinates of k are in the reciprocal axes of the conventional cell."], "caution": "The crystal's structure or ground state is in some doubt; see the notes after the results.", "structure": {"cell": {"a": 11.825, "b": 5.692, "c": 4.951, "beta": 94.43}, "sites": [["Cs", "4i", 0.1334, 0, 0.3062], ["As", "4i", 0.4241, 0, 0.1595], ["H", "4i", 0.331, 0, 0.923]], "relaxed_in": "r²SCAN+rVV10", "starting_structure": "a calculated one from the Alexandria database"}, "values": {"electron_mass_mₑ": 0.74, "electron_masses_by_direction_mₑ": {"at 32° from [101]": 0.42, "along b": 0.82, "at 13° from [10−1]": 2.2}, "electron_density_of_states_mass_mₑ": 1.0, "effective_density_of_conduction_states_at_300_K_per_cm3": 2.6e+19, "conduction_bottom_at": "zone-boundary point k = (1, 0, 0)", "distance_to_the_next_conduction_band_eV": 0.43, "hole_mass_mₑ": 0.59, "hole_masses_by_direction_mₑ": {"along b": 0.36, "at 22° from the normal to the ab plane": 0.65, "along [10−1]": 1.3}, "hole_density_of_states_mass_mₑ": 0.64, "effective_density_of_valence_states_at_300_K_per_cm3": 1.3e+19, "valence_top_at": "zone-boundary point k = (1, 0, 0)", "distance_to_the_next_valence_band_eV": 2.01}, "ground_state": {"method": "r²SCAN+rVV10", "program": "dft", "energy_above_hull_meV_per_atom": 7, "magnetic_order": "none"}, "notes_on_the_results": {"notes": ["The remaining notes are on the crystal's structure and ground state.", "At its size, the gap in r²SCAN+rVV10 is typically 20 to 40% too narrow, by our tests, and can be under half the real one."]}, "run_times": {"this_property": ["r²SCAN+rVV10 single point with band energies (6 atoms, 144 k-points, bands at 95 k-points): 19 s on 4 vCPUs (AMD EPYC).", "r²SCAN+rVV10 single point with band energies, 4 runs (6 atoms, 144 k-points): from 4 s (bands at 258 k-points) to 11 s (bands at 226 k-points) on 16 vCPUs, summing to 32 s.", "BoltzTraP2, band interpolation and Boltzmann transport (6 atoms, 3 bands, 551 irreducible k-points): 5 s on 4 vCPUs (AMD EPYC).", "Together these used 10 vCPU-minutes."]}}